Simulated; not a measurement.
{"formula": "Bi2Se3", "space_group": "R-3m", "property": "sound speeds, the Debye temperature, and rough estimates of the thermal conductivity", "method": {"name": "Christoffel's equation for sound, starting from the crystal as relaxed in PBEsol", "program": "dft", "run_in": "PBEsol", "by_quantity": ["Debye temperature, longitudinal speed of sound, transverse speed of sound: PBEsol, from the elastic constants"], "in_general": "The elastic constants, from strained cells in the ground state's own method, give the speeds and the Debye temperature. Cahill's model gives the conductivity of a glass, and Slack's formula a rough one for the crystal, with no scattering calculated and the anharmonicity guessed from Poisson's ratio. In our test on 51 measured crystals, with r²SCAN's elastic constants, Slack's was typically off by a factor of 2.6, either way. The ground state's own program gives the stresses. Our own scripts fit the elastic constants to them, and apply the published formulas.", "caveats": ["PBEsol has no long-range dispersion forces, so any speed that rests on contacts between neutral layers, chains or molecules is unsure."]}, "notes": ["PBEsol has no long-range dispersion forces, so any speed that rests on contacts between neutral layers, chains or molecules is unsure."], "values": {"longitudinal_sound_speed_of_a_polycrystal_in_km/s": 2.75, "shear_sound_speed_of_a_polycrystal_in_km/s": 1.63, "Debye_mean_of_the_sound_speeds_in_km/s": 1.74, "highest_sound_speed_in_any_direction_in_km/s": 3.4, "lowest_sound_speed_in_any_direction_in_km/s": 1.3, "acoustic_impedance_of_a_polycrystal_in_MRayl": 21.2, "Debye_temperature_from_the_elastic_constants_in_K": 170, "least_lattice_thermal_conductivity_at_300_K_by_Cahill's_model_in_W/(m_K)": 0.35, "lattice_thermal_conductivity_at_300_K_by_Slack's_formula_in_W/(m_K)": 3.6}, "structure": {"cell": {"a": 4.129, "c": 28.721}, "sites": [["Bi", "6c", 0, 0, 0.4], ["Se", "3a", 0, 0, 0], ["Se", "6c", 0, 0, 0.2121]], "relaxed_in": "PBEsol", "starting_structure": "a measured one from the Crystallography Open Database"}, "notes_on_the_results": {"notes": ["Sound, from the elastic constants by the DFT code's PBEsol: in a polycrystal 2.75 km/s lengthwise and 1.63 in shear, from a bulk modulus of 31.0 GPa, a shear modulus of 20.4 GPa and a density of 7.69 g/cm³. Its acoustic impedance is 21.2 MRayl.", "The three waves' speeds in km/s are 3.28, 2.17 and 1.34 along a; 1.99, 1.62 and 1.62 along c. Over all directions they range from 1.30 to 3.40.", "Debye temperature: 170 K, from a mean speed of 1.74 km/s, which is over the single crystal's directions and weights the slowest waves most.", "Cahill's model gives 0.35 W/(m K) at 300 K for the conductivity that its lattice would have as a glass, which is roughly the least that it could have.", "Slack's formula gives 3.6 W/(m K) at 300 K, for 5 atoms in the primitive cell and a Grüneisen parameter of 1.41, which is only guessed from Poisson's ratio, 0.23. No scattering of phonons was calculated."]}, "run_times": {"this_calculation": ["PBEsol relaxation in a fixed cell for the elastic constants, 5 runs (5 atoms, 16×16×16 k-mesh): from 35 s (3 steps) to 3.9 min (5 steps) on 16 vCPUs (Intel Xeon), summing to 14 min.", "PBEsol single point for the elastic constants (5 atoms, 16×16×16 k-mesh): 28 s on 4 vCPUs (Intel Xeon).", "Together these used 3.8 vCPU-hours."]}}